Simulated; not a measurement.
{"material": "amorphous SiO₂/largely crystalline HfO₂ with an oxide layer of 75% Nb and 25% Ba", "family": "dipole layers between amorphous silica and largely crystalline hafnia", "design": {"dopant": "Nb", "codopant": "Ba", "share": 25}, "added_cations_1e14_per_cm2": {"Ba": 1.81, "Nb": 5.44}, "method": "Learned potentials made this structure. NEP89 quenched the two films, and PET-MAD relaxed them, and then, with every mass set to 25 u, melted the middle of the stack at 5000 K, held it at 3200 K for 4.5 ps, cooled it to 1400 K in 9 ps and then to 100 K, and relaxed it. r²SCAN at 500 eV (PAW, Γ point, dipole correction) then relaxed it for up to 12 steps, towards 0.12 eV/Å. Atoms tagged 0 stayed where the potentials put them, and those tagged 2 moved as one body. The undoped stacks' and crystalline oxides' values were calculated beforehand in the DFT code, with the same PAW files. A threshold shift is the vacuum step of a blank, which is the same stack with a layer of HfO₂, less this stack's.", "check_against_measurements": "This method missed its check: for six elements, differences between mean shifts were 0.32 V off, where 0.25 was allowed and predicting no change gives 0.44. That supports a large change's direction, and not its size. The other quantities are unchecked. No measured shift was compared for Ba. No measured shift was compared for Nb.", "limits": "There is no silicon channel, gate metal or fixed charge, and the layer was put at the interface by hand. The potentials have no explicit long-range electrostatics. PET-MAD's energies favour large dipoles more than r²SCAN's do, so it probably exaggerates differences between layers. The slab's free faces can set its gap. The melt's height is fixed by an assumed volume for each oxide, which the added thickness mostly repeats.", "note": "This is one small glass. Its step scatters from glass to glass by 0.6 to 1.2 V, depending on the layer, so only the mean of many is a prediction. A state's shares are as the DFT code divides it among the atoms, and another division would give other shares.", "zero_of_the_shifts": "The blank only adds HfO₂ to HfO₂, which should shift nothing, yet its vacuum step lies 0.26 ± 0.05 V from that of the stack with no layer, for an unknown cause. So the zero of these shifts is unsure by about that much, and those from the blank were mostly more negative than the measured ones.", "threshold_shift_of_all_cells_V": {"mean": -0.672, "standard_error": 0.066, "cells": 127, "mean_from_the_stack_with_no_layer": -0.406}, "r2SCAN": {"vacuum_step_hafnia_less_silica_eV": -0.306, "slab_gap_eV": 3.331, "highest_filled_state_shares": {"O": 0.95, "Si": 0.0, "Hf": 0.04, "Nb": 0.0, "Ba": 0.0}, "lowest_empty_state_shares": {"O": 0.33, "Si": 0.01, "Hf": 0.02, "Nb": 0.64, "Ba": 0.01}, "threshold_shift_V": -0.785, "largest_force_left_eV_per_angstrom": 0.07, "dopants": {"Ba": {"effective_coordination_number": 7.49, "oxygen_bond_angstrom": 2.868, "share_of_its_oxygens_on_Si": 0.41, "share_of_its_oxygens_on_Hf": 0.41}, "Nb": {"effective_coordination_number": 4.6, "oxygen_bond_angstrom": 1.913, "share_of_its_oxygens_on_Si": 0.19, "share_of_its_oxygens_on_Hf": 0.58}}, "Si_O_Si_bridges": 43, "oxygens_on_one_Si": 9, "O_O_bonds": 0}, "structure_from_the_learned_potentials": {"cell_angstrom": [10.5, 10.5, 30.0], "elements": "O O O Si O O Si Si O O O O O O Si O O Si Si O O O Si O O Si Si Si Si O O O Si Si O O O O O O O O O Si O Si O O O O O O Si Si Si O Si O Si O Si O O Si O Si Si O O O O O O O Hf Hf O O O Hf O O O Hf O Hf Hf O O O O Hf O Hf O O Hf O Hf O Hf O O Hf O Hf O O O O O O Hf O O O O Hf Hf Hf O O O O O Hf O Hf O O O Hf Hf Hf O O Hf O Hf O O O O O O O O O Nb Nb O O O Ba O Nb O Nb O O Ba O O Nb Nb O O O O", "tags": "0101010001001100011110011111000000101000011100110011001110000000111100112121111221111222211111112111122221221222211122112221111212112112212211211111111111111111111111111", "positions_angstrom": [[1.491, 1.993, 8.835], [3.617, 2.791, 10.575], [9.067, 2.102, 5.33], [6.11, 10.436, 13.512], [9.126, 8.83, 7.487], [1.995, 8.14, 12.818], [10.117, 4.784, 8.211], [3.852, 3.66, 6.498], [1.049, 8.034, 7.554], [5.304, 8.371, 10.104], [8.272, 7.332, 5.487], [5.706, 0.946, 8.056], [7.358, 2.348, 9.504], [0.402, 10.164, 8.856], [5.2, 6.271, 7.113], [8.322, 10.027, 5.292], [3.523, 3.583, 8.058], [0.555, 0.976, 9.72], [1.959, 4.237, 13.304], [3.341, 3.917, 14.106], [7.919, 8.0, 11.248], [2.605, 4.09, 5.586], [10.39, 8.672, 8.49], [1.299, 0.678, 11.112], [2.73, 7.44, 10.367], [8.708, 3.023, 10.197], [6.663, 8.989, 10.792], [1.832, 6.935, 11.726], [1.323, 4.971, 5.961], [8.034, 4.657, 5.683], [4.728, 7.453, 6.107], [4.507, 6.543, 8.56], [7.152, 0.854, 8.808], [3.943, 8.838, 6.403], [1.369, 0.175, 13.616], [4.949, 4.838, 6.409], [9.607, 4.381, 9.723], [9.481, 3.463, 7.507], [6.614, 1.457, 5.611], [8.233, 0.871, 7.588], [0.058, 4.29, 5.221], [7.307, 10.06, 9.729], [0.628, 4.601, 14.148], [3.958, 7.878, 9.303], [1.112, 4.947, 7.589], [1.286, 8.006, 5.941], [9.715, 1.767, 10.034], [1.682, 2.783, 12.608], [4.82, 10.1, 5.976], [6.773, 6.34, 7.374], [8.162, 3.358, 11.675], [9.973, 7.978, 9.816], [9.26, 3.594, 5.89], [5.319, 1.043, 6.466], [2.874, 2.74, 9.238], [2.37, 5.449, 12.213], [0.948, 1.352, 12.553], [9.29, 6.03, 7.572], [9.034, 8.709, 5.862], [0.013, 8.662, 5.213], [8.076, 6.075, 6.49], [2.578, 8.879, 5.553], [1.52, 6.485, 5.464], [8.101, 0.973, 5.966], [4.714, 10.307, 14.285], [0.849, 9.102, 13.498], [9.569, 7.915, 11.376], [10.053, 9.051, 12.447], [3.565, 8.89, 7.982], [4.25, 2.17, 6.07], [6.533, 7.17, 16.173], [6.103, 9.842, 12.009], [6.926, 5.455, 24.08], [3.795, 8.708, 16.367], [4.214, 5.692, 24.18], [8.42, 5.604, 20.154], [2.811, 4.045, 20.97], [7.334, 7.373, 20.054], [2.336, 2.174, 19.04], [4.331, 1.79, 24.22], [8.238, 0.341, 24.222], [5.703, 2.102, 19.69], [3.987, 10.484, 19.053], [5.876, 0.239, 18.653], [10.194, 5.445, 19.265], [6.996, 7.383, 23.394], [1.432, 3.648, 22.611], [5.293, 7.405, 24.613], [0.012, 3.572, 24.2], [7.646, 1.504, 18.034], [1.922, 3.77, 16.443], [9.691, 7.969, 16.379], [1.846, 8.515, 18.526], [2.809, 7.204, 17.141], [8.275, 1.5, 21.951], [6.366, 8.872, 17.991], [9.589, 9.163, 24.016], [5.492, 0.499, 16.739], [4.051, 3.117, 19.263], [6.982, 10.408, 20.443], [0.565, 1.5, 19.598], [8.055, 8.141, 24.787], [8.342, 6.265, 22.249], [9.205, 5.192, 23.774], [5.722, 2.039, 22.787], [3.062, 9.146, 20.096], [2.745, 2.199, 23.138], [4.925, 5.479, 22.366], [7.094, 9.575, 14.461], [2.36, 5.105, 23.617], [3.009, 0.081, 24.38], [8.514, 9.096, 22.305], [6.416, 3.961, 22.632], [2.345, 5.961, 18.874], [3.391, 9.609, 22.067], [9.717, 3.617, 16.635], [10.288, 6.852, 24.26], [4.204, 9.019, 23.85], [3.62, 5.866, 20.506], [5.703, 9.208, 15.926], [4.662, 3.74, 24.695], [5.522, 0.1, 24.34], [8.05, 3.379, 23.678], [4.468, 6.02, 17.214], [10.133, 7.655, 20.802], [6.065, 6.841, 18.386], [7.47, 5.469, 18.425], [9.416, 1.884, 23.557], [9.635, 2.894, 19.708], [0.237, 0.435, 24.167], [8.836, 9.819, 16.602], [7.932, 2.006, 20.044], [6.858, 0.199, 22.714], [8.631, 8.972, 20.204], [0.663, 6.64, 17.04], [2.908, 7.433, 24.076], [1.718, 0.303, 22.646], [4.986, 4.935, 19.488], [1.324, 6.91, 22.868], [5.829, 8.854, 22.447], [0.429, 1.923, 21.979], [0.149, 5.2, 22.203], [0.866, 8.879, 22.983], [0.347, 1.116, 17.526], [4.437, 7.606, 19.628], [9.376, 0.272, 19.649], [2.129, 7.269, 21.016], [7.975, 4.028, 14.262], [0.63, 7.029, 19.309], [0.424, 4.768, 16.085], [6.743, 6.368, 13.328], [0.183, 6.705, 11.673], [7.416, 3.953, 20.925], [5.317, 4.015, 12.321], [5.594, 4.661, 15.153], [7.167, 5.822, 14.93], [4.25, 3.248, 17.271], [9.102, 1.101, 16.895], [9.582, 8.076, 18.439], [2.643, 6.042, 15.518], [2.879, 0.839, 16.381], [9.035, 6.333, 15.467], [8.83, 1.575, 15.104], [3.868, 4.596, 15.976], [8.31, 2.423, 13.491], [0.468, 8.669, 14.998], [6.627, 1.534, 13.279], [9.881, 1.631, 12.729], [1.503, 10.457, 20.622]]}, "structure_after_r2SCAN": {"cell_angstrom": [10.5, 10.5, 30.0], "elements": "O O O Si O O Si Si O O O O O O Si O O Si Si O O O Si O O Si Si Si Si O O O Si Si O O O O O O O O O Si O Si O O O O O O Si Si Si O Si O Si O Si O O Si O Si Si O O O O O O O Hf Hf O O O Hf O O O Hf O Hf Hf O O O O Hf O Hf O O Hf O Hf O Hf O O Hf O Hf O O O O O O Hf O O O O Hf Hf Hf O O O O O Hf O Hf O O O Hf Hf Hf O O Hf O Hf O O O O O O O O O Nb Nb O O O Ba O Nb O Nb O O Ba O O Nb Nb O O O O", "tags": "0101010001001100011110011111000000101000011100110011001110000000111100112121111221111222211111112111122221221222211122112221111212112112212211211111111111111111111111111", "positions_angstrom": [[1.491, 1.993, 8.835], [3.649, 2.788, 10.565], [9.067, 2.102, 5.33], [6.183, 10.496, 13.5], [9.126, 8.83, 7.487], [2.011, 8.117, 12.808], [10.117, 4.784, 8.211], [3.852, 3.66, 6.498], [1.049, 8.034, 7.554], [5.311, 8.364, 10.121], [8.272, 7.332, 5.487], [5.706, 0.946, 8.056], [7.375, 2.342, 9.508], [0.418, 10.155, 8.867], [5.2, 6.271, 7.113], [8.322, 10.027, 5.292], [3.523, 3.583, 8.058], [0.57, 0.971, 9.734], [2.064, 4.266, 13.26], [3.479, 4.077, 14.038], [7.929, 8.023, 11.252], [2.605, 4.09, 5.586], [10.39, 8.672, 8.49], [1.342, 0.697, 11.109], [2.723, 7.467, 10.338], [8.729, 3.006, 10.221], [6.675, 9.009, 10.797], [1.838, 6.934, 11.7], [1.323, 4.971, 5.961], [8.034, 4.657, 5.683], [4.728, 7.453, 6.107], [4.507, 6.543, 8.56], [7.152, 0.854, 8.808], [3.943, 8.838, 6.403], [1.441, 0.154, 13.596], [4.949, 4.838, 6.409], [9.631, 4.365, 9.719], [9.481, 3.463, 7.507], [6.614, 1.457, 5.611], [8.233, 0.871, 7.588], [0.058, 4.29, 5.221], [7.312, 10.041, 9.692], [0.737, 4.671, 14.08], [3.966, 7.886, 9.307], [1.112, 4.947, 7.589], [1.286, 8.006, 5.941], [9.717, 1.739, 10.042], [1.84, 2.758, 12.662], [4.82, 10.1, 5.976], [6.773, 6.34, 7.374], [8.207, 3.362, 11.687], [9.953, 7.967, 9.8], [9.26, 3.594, 5.89], [5.319, 1.043, 6.466], [2.879, 2.742, 9.247], [2.393, 5.442, 12.105], [1.044, 1.364, 12.57], [9.29, 6.03, 7.572], [9.034, 8.709, 5.862], [0.013, 8.662, 5.213], [8.076, 6.075, 6.49], [2.578, 8.879, 5.553], [1.52, 6.485, 5.464], [8.101, 0.973, 5.966], [4.79, 10.401, 14.271], [0.882, 9.1, 13.489], [9.58, 7.926, 11.373], [10.091, 9.067, 12.423], [3.565, 8.89, 7.982], [4.25, 2.17, 6.07], [6.68, 7.27, 16.173], [6.142, 9.919, 11.982], [7.021, 5.616, 24.064], [3.882, 8.789, 16.336], [4.309, 5.853, 24.164], [8.516, 5.751, 20.165], [2.935, 4.205, 20.964], [7.39, 7.503, 20.06], [2.4, 2.356, 19.035], [4.426, 1.951, 24.204], [8.333, 0.502, 24.206], [5.756, 2.238, 19.679], [4.031, 10.624, 19.007], [5.932, 0.355, 18.641], [10.302, 5.548, 19.296], [7.091, 7.544, 23.378], [1.527, 3.809, 22.595], [5.388, 7.566, 24.597], [0.107, 3.734, 24.184], [7.691, 1.596, 18.024], [2.078, 3.741, 16.289], [9.716, 7.992, 16.388], [1.904, 8.624, 18.512], [2.891, 7.31, 17.163], [8.38, 1.65, 21.921], [6.431, 8.987, 17.981], [9.684, 9.324, 23.999], [5.575, 0.602, 16.718], [4.126, 3.275, 19.277], [7.069, 10.555, 20.417], [0.644, 1.629, 19.581], [8.15, 8.302, 24.771], [8.436, 6.426, 22.233], [9.299, 5.353, 23.758], [5.816, 2.2, 22.771], [3.12, 9.296, 20.08], [2.84, 2.36, 23.122], [5.019, 5.64, 22.349], [7.165, 9.617, 14.427], [2.455, 5.266, 23.601], [3.104, 0.242, 24.363], [8.608, 9.257, 22.289], [6.511, 4.122, 22.616], [2.433, 6.064, 18.861], [3.483, 9.768, 22.036], [9.91, 3.786, 16.629], [10.382, 7.013, 24.244], [4.299, 9.18, 23.834], [3.728, 6.026, 20.507], [5.783, 9.299, 15.93], [4.756, 3.901, 24.678], [5.617, 0.261, 24.324], [8.144, 3.54, 23.662], [4.562, 6.137, 17.164], [10.214, 7.797, 20.791], [6.153, 6.939, 18.375], [7.598, 5.611, 18.416], [9.51, 2.045, 23.541], [9.693, 3.003, 19.652], [0.331, 0.596, 24.151], [8.91, 9.879, 16.607], [7.986, 2.151, 20.025], [6.953, 0.36, 22.698], [8.694, 9.095, 20.191], [0.728, 6.746, 17.046], [3.002, 7.594, 24.06], [1.813, 0.464, 22.63], [5.08, 5.107, 19.459], [1.419, 7.071, 22.852], [5.924, 9.015, 22.431], [0.525, 2.089, 21.947], [0.24, 5.357, 22.18], [0.961, 9.04, 22.967], [0.471, 1.193, 17.516], [4.485, 7.754, 19.565], [9.452, 0.375, 19.538], [2.218, 7.405, 20.993], [8.047, 4.095, 14.229], [0.708, 7.138, 19.306], [0.628, 4.879, 16.033], [6.841, 6.438, 13.323], [0.189, 6.713, 11.653], [7.489, 4.103, 20.9], [5.486, 4.042, 12.348], [5.698, 4.739, 15.144], [7.27, 5.898, 14.923], [4.366, 3.384, 17.282], [9.196, 1.129, 16.98], [9.616, 8.145, 18.438], [2.647, 6.084, 15.58], [2.97, 0.973, 16.379], [9.145, 6.369, 15.41], [8.936, 1.679, 15.188], [3.966, 4.683, 15.967], [8.422, 2.461, 13.561], [0.48, 8.679, 14.979], [6.738, 1.578, 13.296], [9.99, 1.701, 12.758], [1.576, 10.598, 20.602]]}, "run_times": ["melt and quench of 2 cells with the learned potential PET-MAD, 64 runs (169 atoms): 2,236 to 5,344 s each on 4 vCPUs (AMD EPYC, Intel Xeon).", "r²SCAN relaxation, 127 runs (169 atoms): 127 to 1,087 s each on 16 vCPUs (AMD EPYC, Intel Xeon).", "HSE06 single point, 4 runs (169 atoms): 777 to 958 s each on 16 vCPUs (Intel Xeon)."]}